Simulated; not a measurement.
{"formula": "TaNb6Pt", "space_group": "Amm2", "property": "electric field gradients and quadrupole couplings", "method": {"name": "r²SCAN", "program": "dft", "known_error": "These runs use's own PAW data, which differ from the ground state's."}, "notes": ["The gradients are for atoms at rest. Vzz is the tensor's principal value of largest size. A coupling is the size of eQVzz/h, for the isotope's tabulated quadrupole moment Q (Stone, IAEA, INDC(NDS)-0833, 2021). A site's number counts its element's sites in the structure's order.", "Spin–orbit coupling is left out, which can move the gradients at and beside Ta and Pt. In our tests it moved some heavy elements' by next to nothing, and Bi's in Bi₂Se₃ by over half.", "We haven't compared a gradient at Pt with measurement, so the known error doesn't cover it."], "caution": "Some of these results are doubtful; see the notes after them.", "structure": {"cell": {"a": 4.551, "b": 9.388, "c": 6.537}, "sites": [["Ta", "2a", 0, 0, 0], ["Nb", "2a", 0, 0, 0.4883], ["Nb", "2b", 0.5, 0, 0.2465], ["Nb", "4d", 0, 0.2488, 0.7442], ["Nb", "4e", 0.5, 0.2487, 0.9953], ["Pt", "2b", 0.5, 0, 0.7463]], "relaxed_in": "r²SCAN", "starting_structure": "a calculated one from the Alexandria database"}, "values": {"sites": {"Ta": {"Vzz_1e21_V_per_m2": 2.72, "asymmetry": 0.4, "isotope": "181Ta", "quadrupole_coupling_size_MHz": 208, "highest_NQR_line_MHz": 43.9}, "Nb1": {"Vzz_1e21_V_per_m2": 1.03, "asymmetry": 0.97, "isotope": "93Nb", "quadrupole_coupling_size_MHz": 7.95, "highest_NQR_line_MHz": 1.22}, "Nb2": {"Vzz_1e21_V_per_m2": 10.4, "asymmetry": 0.16, "isotope": "93Nb", "quadrupole_coupling_size_MHz": 80.8, "highest_NQR_line_MHz": 13.4}, "Nb3": {"Vzz_1e21_V_per_m2": -5.97, "asymmetry": 0.53, "isotope": "93Nb", "quadrupole_coupling_size_MHz": 46.2, "highest_NQR_line_MHz": 7.53}, "Nb4": {"Vzz_1e21_V_per_m2": 1.76, "asymmetry": 0.93, "isotope": "93Nb", "quadrupole_coupling_size_MHz": 13.6, "highest_NQR_line_MHz": 2.1}, "Pt": {"Vzz_1e21_V_per_m2": -5.13, "asymmetry": 0.62, "Vzz_axis": "along b"}}}, "ground_state": {"method": "r²SCAN", "program": "dft", "energy_above_hull_meV_per_atom": 27, "magnetic_order": "none"}, "notes_on_the_results": {"notes": ["By Löwdin's projections in the DFT code, Pt's d orbitals hold 8.73 electrons, and dxy + dx²−y² − (dxz + dyz)/2 − dz² is −0.03, with z along the axis of Vzz. These counts move charge from anions to cations, so they compare only between sites with like neighbours, and to about 0.03 electron. A positive imbalance makes Vzz more positive, but uneven p orbitals, which aren't counted, often outweigh it.", "The gradient at Pt is what is left of large parts that cancel.", "At Ta, Nb1, Nb2, Nb3 and Nb4, a coarser mesh of k-points may change the gradient by up to a quarter, or by 0.04 × 10²¹ V/m² where it is small.", "Where the asymmetry is near 1, Vzz's sign and axis say little.", "The remaining notes are on the crystal's structure and ground state.", "Another structure of this formula, one from Alexandria in space group Pm-3, lies 7 meV per atom below the crystal."]}, "run_times": {"this_property": ["r²SCAN single point with electric field gradients (8 atoms, 2,808 k-points): 4.8 min on 4 vCPUs (Intel Xeon).", "r²SCAN single point with electric field gradients on a coarser k-mesh as a check (8 atoms, 1,408 k-points): 3.7 min on 4 vCPUs (Intel Xeon).", "r²SCAN single point (8 atoms, 648 k-points): 38 s on 4 vCPUs (AMD EPYC).", "Together these used 37 vCPU-minutes."]}}